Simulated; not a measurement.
{"material": "Fm-3m Ir₂P(110) on R-3m B₁₃C₂(01-12)", "family": "joints between two conductors", "design": {"substrate": "B13C2", "film": "Ir2P", "fit": 1}, "method": "One abrupt interface between two stoichiometric slabs in vacuum, at 0 K, with the film strained to the substrate. Each crystal was relaxed beforehand in r²SCAN+rVV10 in VASP. The learned potential PET-MAD ranked its faces and endings, and with D3 chose the arrangement, and but for a ferromagnet set the film's thinning and inner displacements and each slab's far face, which DFT holds as they are. r²SCAN+rVV10 in our DFT code (PAW, 480 eV, dipole correction) relaxed up to 6 Å on each side of the interface, and the same atoms of each slab alone, for up to three pairs of endings. The values are those of the pair with the highest work of separation less what its two cuts cost in the potential.", "check_against_measurements": {"summary": "The works were compared with published values for 30 pairs. The 6 pairs of solid elements, whose values rest on estimated surface energies, were 0.27 J/m² off (root mean square), but the 24 of a metal on a carbide, nitride or boride, mostly measured as liquid drops and then raised by 28% (the median by which the solid metals' calculated surface energies exceed their liquids' measured surface tensions), were 1.3 J/m² too high on average, and their differences hardly beat predicting none (1.15 against 1.26 J/m²). The work functions of 41 faces, nearly all of elements, were 0.31 eV off, and 0.11 eV too low on average. Works between other compounds, and the distance, are unchecked. About a fifth of the library was added after this comparison: most of its magnets, ordered alloys and semimetals, every crystal of over 24 atoms, and those with Pr, Nd or a noble gas.", "properties": {"work of separation": {"bar": "missed, with an error in a change of 1.18 J/m², against a bar of 0.45 and 1.44 for predicting no change", "least_change_taken_as_resolved": "1.45 J/m²"}, "contact potential": {"bar": "missed, with an error in a change of 0.41 eV, against a bar of 0.30 and 0.82 for predicting no change", "least_change_taken_as_resolved": "0.45 eV"}}}, "warnings": ["Nothing tests whether the two crystals would react, or whether this interface could be grown. Other faces, endings or oxygen contents can give very different values."], "caution": "Some of these results are doubtful; see the notes after them.", "substrate": {"formula": "B13C2", "space_group": "R-3m", "lattice_lengths_A": [5.644, 5.644, 12.078], "face": "(01-12)", "cells_in_the_ending": 1, "outer_planes_before_relaxing": "B₃, B₃ at 1.2 Å, C at 1.6 Å, B₂ at 2.1 Å", "bare_work_function_eV": 5.08}, "film": {"formula": "Ir2P", "space_group": "Fm-3m", "lattice_lengths_A": [5.531, 5.531, 5.531], "face": "(110)", "cells_in_the_ending": 1, "outer_planes_before_relaxing": "Ir₂P, Ir₂P at 2.0 Å", "bare_work_function_eV": 5.14}, "fit": "4 cells of Ir₂P(110) on 3 of B₁₃C₂(01-12), with [001] along [2-1-10], in 87.7 Å² and 207 atoms; the film is strained by +2.1% and −0.7% in the plane and +0.2% along its normal", "values": {"work_of_separation_J_per_m2": 4.07, "shortest_distance_across_A": 1.93, "contact_potential_eV": 0.06}, "standard_errors": {"work_of_separation_J_per_m2": 0.23, "contact_potential_eV": 0.12, "shortest_distance_across_A": 0.05}, "definitions": {"work_of_separation_J_per_m2": "The energy to part the interface into two relaxed slabs, with the film still strained.", "shortest_distance_across_A": "The shortest distance between an atom of the substrate and one of the film.", "contact_potential_eV": "The film's work function less the substrate's, on the bare faces that join.", "standard_errors": "Rough allowances for tied endings, a field in a slab or charge in r²SCAN's bands. They aren't statistical, and leave out the method's own error."}, "search": ["the learned potential PET-MAD, with D3's dispersion, relaxed 30 placings of 3 pairs of endings, and has a work of separation of 4.09 J/m² for this one", "B₁₃C₂ ends, before relaxing and in one cell of its face, in B₃, B₃ at 1.2 Å, C at 1.6 Å, B₂ at 2.1 Å", "Ir₂P ends, before relaxing and in one cell of its face, in Ir₂P, Ir₂P at 2.0 Å"], "other_endings": ["in the same DFT with B₁₃C₂ ending in B₃, C at 0.6 Å, B₂ at 1.0 Å, B₃ at 1.5 Å, which ranks 0.18 J/m² behind: contact potential −0.18 eV and work of separation 3.61 J/m²", "in the same DFT with B₁₃C₂ ending in C, B₂ at 0.4 Å, B₃ at 0.9 Å, B₂ at 1.4 Å, which ranks 0.59 J/m² behind: contact potential −0.80 eV and work of separation 3.46 J/m²", "another pair of endings ties with the first, in this ranking or in the potential's alone, so its values could have come first"], "bonding": "shortest distance across 1.93 Å (P–B, the film's atom first); contacts within 1.17 times their covalent radii and 0.7 Å of both atoms' shortest: P–B 2.3 per nm² at 1.93–1.97 Å, Ir–B 23.9 per nm² at 1.96–2.54 Å", "structure": {"cell_A": [[0.0, 5.644, 0.0], [-15.538, 0.0, 0.0], [0.0, 0.0, 35.84]], "symbols": "C B B B B B B B C B B B B B B C B B B B B B B C B B B B B B C B B B B B B B C B B B B B B C B B B B B B B C B B B B B B C B B B B B B B C B B B B B B C B B B B B B B C B B B B B B C B B B B B B B C B B B B B B C B B B B B B B C B B B B B B C B B B B B B B C B B B B B B Ir Ir P Ir Ir P Ir Ir P Ir Ir P Ir Ir P Ir Ir P Ir Ir P Ir Ir P Ir Ir P Ir Ir P Ir Ir P Ir Ir P Ir Ir P Ir Ir P Ir Ir P Ir Ir P Ir Ir P Ir Ir P Ir Ir P Ir Ir P Ir Ir P Ir Ir P Ir Ir P Ir Ir P", "substrate_atoms": 135, "positions_from_the_learned_potential_A": [[-7.88, 2.82, 6.94], [-7.4, 4.19, 7.34], [-7.39, 1.45, 7.33], [-10.02, 5.64, 7.82], [-9.22, 2.84, 7.5], [-8.33, 0.0, 7.74], [-5.82, 1.42, 8.19], [-5.81, 4.22, 8.19], [-10.3, 2.82, 8.49], [-7.34, 0.88, 8.99], [-7.34, 4.76, 8.99], [-5.84, 0.0, 9.24], [-9.52, 2.82, 9.94], [-7.99, 1.93, 10.2], [-7.99, 3.72, 10.2], [-10.18, 5.64, 10.59], [-9.49, 1.38, 11.0], [-9.49, 4.26, 11.0], [-7.03, 2.82, 11.39], [-6.15, 0.0, 11.45], [-5.27, 2.82, 11.51], [-7.98, 4.28, 11.92], [-7.98, 1.37, 11.92], [-7.27, 0.0, 12.36], [-9.48, 3.71, 12.72], [-9.48, 1.93, 12.72], [-7.92, 2.82, 12.95], [-6.5, 5.64, 13.76], [-10.13, 4.76, 13.96], [-10.13, 0.92, 13.97], [-7.15, 2.81, 14.33], [-6.5, 4.17, 14.74], [-6.48, 1.44, 14.75], [-9.17, 0.03, 15.22], [-8.46, 2.82, 14.97], [-7.48, 5.64, 15.22], [-10.15, 1.46, 15.68], [-10.15, 4.24, 15.65], [-9.46, 2.86, 16.03], [-6.58, 0.87, 16.45], [-6.58, 4.71, 16.43], [-10.14, 0.03, 16.7], [-8.85, 2.96, 17.47], [-7.28, 1.83, 17.72], [-7.25, 3.63, 17.67], [-2.7, 2.82, 6.94], [-2.22, 4.19, 7.34], [-2.21, 1.45, 7.33], [-4.84, 5.64, 7.82], [-4.04, 2.84, 7.5], [-3.15, 0.0, 7.74], [-0.64, 1.42, 8.19], [-0.64, 4.22, 8.19], [-5.12, 2.82, 8.49], [-2.16, 0.88, 8.99], [-2.16, 4.76, 8.99], [-0.66, 0.0, 9.24], [-4.34, 2.82, 9.94], [-2.81, 1.93, 10.2], [-2.81, 3.72, 10.2], [-5.0, 5.64, 10.59], [-4.31, 1.38, 11.0], [-4.31, 4.26, 11.0], [-1.85, 2.82, 11.39], [-0.97, 0.0, 11.45], [-0.09, 2.82, 11.51], [-2.8, 4.28, 11.92], [-2.8, 1.37, 11.92], [-2.09, 0.0, 12.36], [-4.3, 3.71, 12.72], [-4.3, 1.93, 12.72], [-2.74, 2.82, 12.95], [-1.31, 5.64, 13.78], [-4.95, 4.74, 14.0], [-4.95, 0.9, 14.01], [-2.02, 2.8, 14.41], [-1.27, 4.18, 14.78], [-1.23, 1.43, 14.81], [-3.98, 5.64, 15.3], [-3.12, 2.8, 15.34], [-2.22, 5.63, 15.32], [-5.01, 1.42, 15.73], [-5.0, 4.2, 15.7], [-4.32, 2.82, 16.18], [-1.14, 0.84, 16.49], [-1.19, 4.72, 16.47], [-5.08, 5.61, 16.7], [-4.27, 2.89, 17.73], [-1.86, 1.45, 17.83], [-1.94, 4.17, 17.84], [-13.06, 2.82, 6.94], [-12.58, 4.19, 7.34], [-12.57, 1.45, 7.33], [-15.2, 5.64, 7.82], [-14.4, 2.84, 7.5], [-13.51, 0.0, 7.74], [-11.0, 1.42, 8.19], [-10.99, 4.22, 8.19], [-15.48, 2.82, 8.49], [-12.52, 0.88, 8.99], [-12.52, 4.76, 8.99], [-11.02, 0.0, 9.24], [-14.7, 2.82, 9.94], [-13.17, 1.93, 10.2], [-13.17, 3.72, 10.2], [-15.36, 5.64, 10.59], [-14.67, 1.38, 11.0], [-14.67, 4.26, 11.0], [-12.21, 2.82, 11.39], [-11.33, 0.0, 11.45], [-10.45, 2.82, 11.51], [-13.16, 4.28, 11.92], [-13.16, 1.37, 11.92], [-12.45, 0.0, 12.36], [-14.66, 3.71, 12.72], [-14.66, 1.93, 12.72], [-13.1, 2.82, 12.95], [-11.67, 0.02, 13.74], [-15.31, 4.73, 13.97], [-15.29, 0.9, 14.0], [-12.3, 2.85, 14.32], [-11.63, 4.22, 14.74], [-11.64, 1.46, 14.74], [-14.31, 5.61, 15.22], [-13.47, 2.85, 15.14], [-12.61, 0.01, 15.25], [-15.21, 1.41, 15.75], [-15.28, 4.15, 15.66], [-14.52, 2.82, 16.13], [-11.67, 0.96, 16.44], [-11.6, 4.81, 16.45], [-15.17, 5.52, 16.76], [-13.71, 3.12, 17.47], [-12.16, 2.08, 17.69], [-12.07, 3.83, 17.74], [-8.21, 5.0, 28.9], [-4.33, 2.15, 28.9], [-6.27, 3.58, 28.9], [-6.27, 2.16, 26.98], [-6.27, 4.98, 26.97], [-4.33, 0.75, 27.03], [-4.33, 4.99, 25.05], [-8.22, 2.16, 25.05], [-6.27, 3.58, 25.02], [-6.34, 2.19, 23.07], [-6.32, 5.03, 23.07], [-4.36, 0.75, 23.15], [-4.35, 4.95, 21.19], [-4.33, 2.17, 21.27], [-6.33, 3.64, 21.19], [-5.88, 2.74, 19.04], [-6.33, 5.5, 18.52], [-4.47, 0.8, 19.44], [-12.1, 5.0, 28.9], [-8.21, 2.15, 28.9], [-10.16, 3.58, 28.9], [-10.16, 2.16, 26.98], [-10.16, 4.98, 26.97], [-8.21, 0.75, 27.03], [-8.22, 4.99, 25.05], [-12.1, 2.16, 25.05], [-10.16, 3.58, 25.02], [-10.13, 2.19, 23.06], [-10.14, 5.01, 23.04], [-8.24, 0.77, 23.07], [-8.2, 5.11, 20.94], [-8.22, 2.28, 20.98], [-10.12, 3.63, 21.1], [-10.37, 2.54, 19.01], [-10.21, 5.19, 18.79], [-8.51, 1.04, 19.06], [-0.44, 5.0, 28.9], [-12.1, 2.15, 28.9], [-14.04, 3.58, 28.9], [-14.04, 2.16, 26.98], [-14.04, 4.98, 26.97], [-12.1, 0.75, 27.03], [-12.1, 4.99, 25.05], [-0.45, 2.16, 25.05], [-14.04, 3.58, 25.02], [-14.04, 2.15, 23.08], [-14.02, 4.97, 23.07], [-12.09, 0.74, 23.12], [-12.09, 4.93, 21.11], [-12.09, 2.14, 21.19], [-14.03, 3.52, 21.1], [-14.0, 2.02, 19.2], [-13.94, 4.8, 18.87], [-12.08, 0.74, 19.31], [-4.33, 5.0, 28.9], [-0.44, 2.15, 28.9], [-2.39, 3.58, 28.9], [-2.39, 2.16, 26.98], [-2.39, 4.98, 26.97], [-0.44, 0.75, 27.03], [-0.45, 4.99, 25.05], [-4.33, 2.16, 25.05], [-2.39, 3.58, 25.02], [-2.36, 2.13, 23.13], [-2.37, 4.99, 23.11], [-0.41, 0.75, 23.12], [-0.4, 4.91, 21.14], [-0.47, 2.12, 21.11], [-2.36, 3.56, 21.29], [-2.7, 2.76, 19.04], [-2.37, 5.56, 19.31], [-0.19, 0.59, 19.3]], "relaxed_positions_A": [[-7.88, 2.82, 6.94], [-7.4, 4.19, 7.34], [-7.39, 1.45, 7.33], [-10.02, 5.64, 7.82], [-9.22, 2.84, 7.5], [-8.33, 0.0, 7.74], [-5.82, 1.42, 8.19], [-5.81, 4.22, 8.19], [-10.3, 2.82, 8.49], [-7.34, 0.88, 8.99], [-7.34, 4.76, 8.99], [-5.84, 0.0, 9.24], [-9.52, 2.82, 9.94], [-7.99, 1.93, 10.2], [-7.99, 3.72, 10.2], [-10.18, 5.64, 10.59], [-9.49, 1.38, 11.0], [-9.49, 4.26, 11.0], [-7.03, 2.82, 11.39], [-6.15, 0.0, 11.45], [-5.27, 2.82, 11.51], [-7.98, 4.28, 11.92], [-7.98, 1.37, 11.92], [-7.27, 0.0, 12.36], [-9.48, 3.71, 12.72], [-9.48, 1.93, 12.72], [-7.92, 2.82, 12.95], [-6.49, 5.63, 13.77], [-10.13, 4.74, 13.97], [-10.13, 0.91, 13.98], [-7.16, 2.81, 14.35], [-6.46, 4.17, 14.76], [-6.45, 1.45, 14.75], [-9.14, -0.01, 15.2], [-8.3, 2.81, 15.21], [-7.45, 5.63, 15.25], [-10.11, 1.44, 15.71], [-10.1, 4.19, 15.67], [-9.4, 2.82, 16.14], [-6.51, 0.88, 16.47], [-6.5, 4.72, 16.46], [-10.08, -0.01, 16.7], [-8.74, 2.97, 17.57], [-7.14, 1.85, 17.79], [-7.11, 3.64, 17.76], [-2.7, 2.82, 6.94], [-2.22, 4.19, 7.34], [-2.21, 1.45, 7.33], [-4.84, 5.64, 7.82], [-4.04, 2.84, 7.5], [-3.15, 0.0, 7.74], [-0.64, 1.42, 8.19], [-0.64, 4.22, 8.19], [-5.12, 2.82, 8.49], [-2.16, 0.88, 8.99], [-2.16, 4.76, 8.99], [-0.66, 0.0, 9.24], [-4.34, 2.82, 9.94], [-2.81, 1.93, 10.2], [-2.81, 3.72, 10.2], [-5.0, 5.64, 10.59], [-4.31, 1.38, 11.0], [-4.31, 4.26, 11.0], [-1.85, 2.82, 11.39], [-0.97, 0.0, 11.45], [-0.09, 2.82, 11.51], [-2.8, 4.28, 11.92], [-2.8, 1.37, 11.92], [-2.09, 0.0, 12.36], [-4.3, 3.71, 12.72], [-4.3, 1.93, 12.72], [-2.74, 2.82, 12.95], [-1.3, 5.66, 13.76], [-4.93, 4.72, 14.0], [-4.93, 0.91, 14.0], [-2.03, 2.84, 14.38], [-1.27, 4.21, 14.78], [-1.26, 1.49, 14.76], [-3.96, 5.65, 15.24], [-3.08, 2.82, 15.37], [-2.25, 5.68, 15.24], [-4.95, 1.43, 15.73], [-4.94, 4.18, 15.7], [-4.25, 2.81, 16.26], [-1.28, 0.94, 16.41], [-1.3, 4.8, 16.43], [-5.01, 5.62, 16.67], [-4.08, 2.88, 17.8], [-1.82, 1.57, 17.84], [-1.91, 4.34, 17.87], [-13.06, 2.82, 6.94], [-12.58, 4.19, 7.34], [-12.57, 1.45, 7.33], [-15.2, 5.64, 7.82], [-14.4, 2.84, 7.5], [-13.51, 0.0, 7.74], [-11.0, 1.42, 8.19], [-10.99, 4.22, 8.19], [-15.48, 2.82, 8.49], [-12.52, 0.88, 8.99], [-12.52, 4.76, 8.99], [-11.02, 0.0, 9.24], [-14.7, 2.82, 9.94], [-13.17, 1.93, 10.2], [-13.17, 3.72, 10.2], [-15.36, 5.64, 10.59], [-14.67, 1.38, 11.0], [-14.67, 4.26, 11.0], [-12.21, 2.82, 11.39], [-11.33, 0.0, 11.45], [-10.45, 2.82, 11.51], [-13.16, 4.28, 11.92], [-13.16, 1.37, 11.92], [-12.45, 0.0, 12.36], [-14.66, 3.71, 12.72], [-14.66, 1.93, 12.72], [-13.1, 2.82, 12.95], [-11.68, 0.0, 13.78], [-15.29, 4.73, 14.0], [-15.28, 0.93, 13.99], [-12.36, 2.82, 14.38], [-11.63, 4.19, 14.79], [-11.63, 1.44, 14.8], [-14.32, 5.66, 15.27], [-13.46, 2.84, 15.3], [-12.61, 0.0, 15.33], [-15.27, 1.49, 15.73], [-15.3, 4.21, 15.74], [-14.54, 2.86, 16.27], [-11.6, 0.89, 16.49], [-11.57, 4.76, 16.53], [-15.36, 5.67, 16.71], [-13.67, 2.87, 17.62], [-12.05, 1.98, 17.73], [-12.02, 3.68, 17.82], [-7.93, 4.84, 29.01], [-4.05, 1.99, 29.01], [-5.99, 3.42, 29.0], [-5.99, 2.01, 27.08], [-5.99, 4.83, 27.08], [-4.05, 0.6, 27.14], [-4.05, 4.83, 25.15], [-7.94, 2.0, 25.16], [-5.99, 3.42, 25.13], [-6.05, 2.04, 23.15], [-6.02, 4.88, 23.15], [-4.07, 0.6, 23.22], [-4.03, 4.73, 21.24], [-4.03, 2.0, 21.32], [-6.06, 3.49, 21.27], [-5.68, 2.63, 19.11], [-6.14, 5.43, 18.54], [-4.27, 0.59, 19.55], [-11.82, 4.84, 29.01], [-7.93, 1.99, 29.01], [-9.88, 3.42, 29.0], [-9.88, 2.01, 27.08], [-9.88, 4.83, 27.08], [-7.93, 0.6, 27.14], [-7.94, 4.83, 25.15], [-11.82, 2.0, 25.16], [-9.88, 3.42, 25.13], [-9.84, 2.02, 23.2], [-9.82, 4.86, 23.19], [-7.94, 0.62, 23.13], [-7.95, 4.95, 21.0], [-7.97, 2.12, 21.07], [-9.85, 3.44, 21.28], [-10.21, 2.44, 19.11], [-9.93, 5.08, 18.79], [-8.27, 0.94, 19.12], [-0.16, 4.84, 29.01], [-11.82, 1.99, 29.01], [-13.76, 3.42, 29.0], [-13.76, 2.01, 27.08], [-13.76, 4.83, 27.08], [-11.82, 0.6, 27.14], [-11.82, 4.83, 25.15], [-0.17, 2.0, 25.16], [-13.76, 3.42, 25.13], [-13.8, 1.96, 23.21], [-13.75, 4.78, 23.17], [-11.82, 0.57, 23.23], [-11.72, 4.8, 21.27], [-11.85, 2.03, 21.34], [-13.85, 3.33, 21.27], [-13.76, 1.65, 19.33], [-13.54, 4.4, 19.23], [-11.76, 0.6, 19.51], [-4.05, 4.84, 29.01], [-0.16, 1.99, 29.01], [-2.11, 3.42, 29.0], [-2.11, 2.01, 27.08], [-2.11, 4.83, 27.08], [-0.16, 0.6, 27.14], [-0.17, 4.83, 25.15], [-4.05, 2.0, 25.16], [-2.11, 3.42, 25.13], [-2.1, 1.99, 23.24], [-2.1, 4.86, 23.22], [-0.15, 0.57, 23.16], [-0.14, 4.84, 21.17], [-0.21, 1.96, 21.19], [-2.0, 3.42, 21.42], [-2.49, 2.93, 19.1], [-1.99, 5.79, 19.43], [0.28, 0.12, 18.64]], "largest_force_eV_per_A": 0.045}, "notes_on_the_results": {"known_limit": "The crystals have begun to react or mix, which the values include, where atoms have lost at least half of their shortest bonds to their own crystal and are bonded to the other: 3 B of B₁₃C₂ (from B to Ir). Where a line on other endings gives only their values, their warnings weren't printed. Such an ending may have a field, charge in its bands, next to no gap or rearranged atoms, as about half of those in a test of junctions did."}, "run_times": ["structure search with the learned potential PET-MAD and D3 (207 atoms): 763 s on 16 vCPUs (AMD EPYC).", "r²SCAN+rVV10 relaxation of a slab in our DFT code, 7 runs (72 to 207 atoms): 111 to 1,703 s each on 16 vCPUs (AMD EPYC, Intel Xeon).", "r²SCAN+rVV10 single point of a slab in our DFT code, 7 runs (72 to 207 atoms): 32 to 255 s each on 16 vCPUs (AMD EPYC, Intel Xeon)."]}